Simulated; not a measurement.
{"material": "amorphous In₄₈Hf₂₄Sn₁₆W₁₂ oxide", "family": "amorphous oxide semiconductors", "design": {"base": "In", "second": "Sn", "second_percent": 16, "third": "W", "third_percent": 12, "fourth": "Hf", "fourth_percent": 24}, "nominal_atomic_percent": {"Hf": 8.33, "In": 16.67, "O": 65.28, "Sn": 5.56, "W": 4.17}, "method": "One cell of this glass, which learned potentials quenched from the melt and DFT then relaxed. One cell's values scatter about the glass's. Springs kept the hot anions from pairing. So fast a quench leaves more disorder than a real glass has, and the composition may really crystallise or unmix. VASP then calculated the cells in r²SCAN+rVV10 at one k-point, without spin. A cell counts as relaxed if no force is over 0.15 eV/Å. A learned potential proposes how the ions follow a strain or a field, and directions in which it slides are pinned. That can leave one cell's modulus a fifth too high. The moduli are Voigt's averages, an upper bound. Neighbours are counted within 1.32 times the cation's usual distance to its three nearest anions, and their means are over the cations. The mean bond length averages each kind of bond's median. The formation energy is from the elements' crystals and molecules, whose runs had their own cutoff and k-meshes, with no correction. The electrons' responses are plain r²SCAN's. The spectrum is of independent electrons on a finer mesh, with the empty bands raised by HSE06's shift. Tauc's line is fitted where α is 30,000 to 200,000 per cm, and no gap is given where it ends well below the cells' lowest transitions. The index is at 633 nm, from ε∞ in a finite field, with that spectrum's dispersion.", "check_against_measurements": {"summary": "Against measurements on dense films and bulk glasses of oxides and oxynitrides, this method's mean error, and its root-mean-square error in a change, were: density 1% low and 5% (45 cases); Young's modulus 18% low and 21% (29 cases); index 1% high and 3% (34 cases); dielectric constant κ 3% low and 37% (76 cases); Tauc gap 13% low and 23% (31 cases, and 1 with no value). Over amorphous materials of all sorts, they were 1% high and 2% for 50 bond lengths, and 1% high and 13% for 53 coordination numbers. No formation energy or thermal conductivity was compared.", "properties": {"density": {"bar": "met", "least_change_taken_as_resolved": "12%"}, "Young's modulus": {"bar": "missed, with an error in a change of 21% (23% among films), against a bar of 11% and 64% for predicting no change", "least_change_taken_as_resolved": "26%"}, "refractive index": {"bar": "missed, with an error in a change of 4.1% among films, against a bar of 3.5% and 19% for predicting no change", "least_change_taken_as_resolved": "7%"}, "dielectric constant κ": {"bar": "missed, with an error in a change of 37% (45% among films), against a bar of 15% and 90% for predicting no change", "least_change_taken_as_resolved": "57%"}, "mean bond length": {"bar": "missed, with an error in a change of 2.7% among films, against a bar of 2% and 22% for predicting no change", "least_change_taken_as_resolved": "4%"}, "mean coordination number": {"bar": "missed, with an error in a change of 13% (15% among films), against a bar of 10% and 69% for predicting no change", "least_change_taken_as_resolved": "17%"}}}, "atoms_in_the_cell": {"Hf": 8, "In": 16, "O": 65, "Sn": 5, "W": 5}, "density_g_per_cm3": 7.575, "youngs_modulus_gpa": 113.402, "mean_coordination": 5.853, "mean_bond_length_angstrom": 2.096, "formation_energy_ev_per_atom": -2.316, "static_dielectric_constant": 20.098, "refractive_index": 2.112, "bulk_modulus_gpa": 112.713, "shear_modulus_gpa": 42.558, "electronic_dielectric_constant": 4.254, "hse06_gap_between_levels_at_gamma_ev": 3.15, "failures": [], "structure_from_the_learned_potential": {"cubic_cell_side_angstrom": 10.864, "positions_angstrom": {"Hf": [[5.663, 1.327, 1.734], [3.367, 6.423, 2.583], [6.133, 8.393, 0.64], [6.624, 10.504, 5.146], [4.38, 8.567, 8.138], [0.331, 8.377, 3.154], [9.14, 1.849, 10.395], [3.561, 9.613, 2.398]], "In": [[7.557, 4.467, 6.323], [0.146, 4.995, 0.978], [1.848, 8.188, 10.691], [4.321, 0.679, 7.336], [7.706, 4.783, 0.127], [1.866, 9.851, 5.633], [9.931, 4.569, 8.395], [4.376, 5.03, 6.298], [0.842, 1.066, 2.482], [8.867, 3.187, 2.794], [5.359, 3.173, 9.207], [5.975, 4.615, 3.086], [3.413, 3.556, 1.038], [6.951, 10.496, 8.923], [2.557, 0.829, 10.272], [3.883, 1.956, 4.461]], "O": [[3.521, 10.18, 8.819], [8.929, 8.612, 7.827], [1.969, 4.928, 2.056], [0.078, 6.685, 8.254], [1.057, 3.94, 8.367], [2.615, 0.889, 5.97], [9.243, 7.936, 3.826], [3.265, 8.043, 3.919], [2.02, 2.503, 3.671], [7.232, 0.534, 3.267], [8.237, 8.49, 10.4], [3.157, 7.384, 9.225], [5.881, 1.333, 8.499], [7.057, 6.551, 1.118], [7.647, 8.71, 2.078], [4.998, 7.034, 6.631], [9.975, 3.721, 10.414], [4.624, 5.198, 1.579], [0.236, 0.977, 9.955], [5.858, 8.761, 9.561], [1.887, 2.102, 0.947], [5.422, 10.159, 1.28], [10.824, 8.849, 9.898], [3.631, 4.389, 9.806], [3.674, 9.003, 6.23], [8.717, 6.019, 9.498], [9.382, 5.553, 6.553], [3.008, 5.029, 4.261], [3.936, 0.686, 2.668], [8.402, 0.451, 5.992], [7.484, 3.099, 9.897], [5.943, 4.578, 7.77], [1.848, 7.762, 1.932], [5.97, 9.889, 7.134], [0.071, 1.358, 7.054], [7.065, 3.228, 1.79], [0.659, 3.596, 5.626], [7.771, 5.784, 3.676], [9.615, 1.564, 1.568], [0.602, 8.247, 5.19], [5.439, 1.138, 5.541], [4.981, 9.724, 4.085], [5.93, 4.282, 5.104], [3.509, 3.196, 6.264], [0.448, 5.886, 4.272], [1.224, 6.126, 10.513], [4.368, 7.857, 1.409], [7.569, 0.542, 0.362], [9.047, 5.083, 1.706], [2.284, 5.934, 6.875], [1.696, 10.134, 3.47], [4.779, 2.899, 2.845], [8.555, 3.091, 4.819], [0.013, 3.67, 2.785], [10.356, 10.016, 2.27], [6.705, 8.423, 5.072], [8.936, 3.006, 7.28], [2.978, 1.897, 8.557], [4.687, 2.051, 0.134], [8.848, 0.42, 8.872], [10.197, 7.153, 1.68], [5.136, 6.565, 3.865], [1.011, 9.547, 7.485], [10.41, 1.304, 4.351], [2.461, 10.012, 0.641]], "Sn": [[0.316, 6.55, 6.225], [8.511, 10.588, 1.961], [10.68, 10.599, 8.491], [2.245, 5.546, 8.89], [1.801, 2.552, 7.079]], "W": [[1.35, 4.219, 4.006], [4.933, 7.997, 4.991], [9.415, 7.772, 9.264], [9.522, 1.819, 5.827], [8.503, 6.937, 2.509]]}}, "structure_relaxed_by_dft": {"cubic_cell_side_angstrom": 10.844, "positions_angstrom": {"Hf": [[5.669, 1.33, 1.721], [3.357, 6.421, 2.583], [6.125, 8.383, 0.644], [6.629, 10.497, 5.14], [4.371, 8.546, 8.127], [0.319, 8.349, 3.164], [9.134, 1.841, 10.384], [3.556, 9.603, 2.402]], "In": [[7.551, 4.456, 6.282], [0.146, 4.969, 0.962], [1.838, 8.173, 10.691], [4.311, 0.664, 7.307], [7.63, 4.787, 0.115], [1.86, 9.839, 5.629], [9.894, 4.547, 8.388], [4.369, 5.025, 6.296], [0.853, 1.047, 2.469], [8.834, 3.196, 2.781], [5.346, 3.148, 9.174], [5.96, 4.622, 3.077], [3.406, 3.548, 1.047], [6.943, 10.462, 8.894], [2.579, 0.835, 10.257], [3.891, 1.962, 4.45]], "O": [[3.543, 10.173, 8.828], [8.899, 8.624, 7.824], [1.959, 4.925, 2.051], [0.046, 6.702, 8.237], [1.05, 3.945, 8.335], [2.604, 0.898, 5.948], [9.229, 7.901, 3.836], [3.256, 8.039, 3.932], [2.025, 2.511, 3.649], [7.224, 0.539, 3.261], [8.208, 8.451, 10.411], [3.149, 7.37, 9.219], [5.88, 1.317, 8.465], [7.009, 6.537, 1.15], [7.628, 8.689, 2.099], [4.99, 7.021, 6.627], [9.989, 3.686, 10.389], [4.61, 5.198, 1.567], [0.251, 0.97, 9.946], [5.849, 8.725, 9.538], [1.878, 2.107, 0.947], [5.425, 10.147, 1.283], [10.795, 8.844, 9.9], [3.635, 4.397, 9.789], [3.669, 9.008, 6.231], [8.694, 6.001, 9.488], [9.361, 5.548, 6.532], [3.0, 5.038, 4.246], [3.929, 0.7, 2.654], [8.414, 0.417, 5.979], [7.478, 3.091, 9.872], [5.945, 4.566, 7.755], [1.841, 7.739, 1.942], [5.959, 9.85, 7.103], [0.08, 1.34, 7.053], [7.039, 3.21, 1.771], [0.635, 3.579, 5.61], [7.781, 5.72, 3.672], [9.601, 1.562, 1.574], [0.569, 8.255, 5.204], [5.452, 1.154, 5.534], [4.968, 9.726, 4.09], [5.905, 4.264, 5.093], [3.487, 3.207, 6.237], [0.448, 5.9, 4.255], [1.185, 6.124, 10.478], [4.354, 7.854, 1.415], [7.555, 0.54, 0.361], [9.014, 5.082, 1.659], [2.265, 5.937, 6.866], [1.69, 10.107, 3.463], [4.777, 2.901, 2.827], [8.542, 3.063, 4.806], [10.841, 3.686, 2.784], [10.341, 9.984, 2.255], [6.717, 8.406, 5.035], [8.923, 2.988, 7.255], [2.986, 1.905, 8.537], [4.668, 2.038, 0.121], [8.833, 0.412, 8.868], [10.174, 7.146, 1.676], [5.138, 6.567, 3.853], [1.057, 9.529, 7.507], [10.42, 1.278, 4.337], [2.451, 10.003, 0.655]], "Sn": [[0.308, 6.542, 6.218], [8.496, 10.561, 1.956], [10.666, 10.566, 8.486], [2.239, 5.538, 8.88], [1.796, 2.548, 7.066]], "W": [[1.342, 4.212, 3.994], [4.94, 7.998, 4.99], [9.399, 7.757, 9.253], [9.527, 1.804, 5.813], [8.49, 6.91, 2.503]]}}, "run_times": ["melt and quench on the learned potential PET-MAD-S 1.6 (with VASP's single points, to correct its pressure), 6 runs (98 to 103 atoms): 2,753 to 8,317 s each on 16 vCPUs (AMD EPYC).", "r²SCAN+rVV10 relaxation in VASP, 6 runs (98 to 103 atoms): 723 to 5,369 s each on 16 vCPUs (AMD EPYC, Intel Xeon).", "r²SCAN response to a field in VASP, 4 runs (98 to 103 atoms): 1,080 to 2,722 s each on 16 vCPUs (AMD EPYC, Intel Xeon).", "r²SCAN+rVV10 force constants in VASP, 4 runs (98 to 103 atoms): 865 to 1,079 s each on 16 vCPUs (AMD EPYC).", "r²SCAN+rVV10 elastic constants in VASP, 6 runs (98 to 103 atoms): 1,151 to 2,389 s each on 16 vCPUs (AMD EPYC, Intel Xeon).", "HSE06 levels in VASP, 4 runs (98 to 103 atoms): 258 to 331 s each on 16 vCPUs (AMD EPYC, Intel Xeon).", "r²SCAN optical spectrum in VASP, 4 runs (98 to 103 atoms): 1,848 to 3,591 s each on 16 vCPUs (AMD EPYC, Intel Xeon)."]}